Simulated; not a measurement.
{"formula": "PtO2", "space_group": "Pnnm", "property": "point defect", "of": {"defect": "F on O's site"}, "method": {"name": "HSE06 supercell at one k-point, with the atoms held where r²SCAN left them after a search in PBEsol, and corrected for its size", "program": "VASP 6.6.1, with our DFT code for the band gap and the permittivities, and pydefect 0.10.1 for the correction", "known_error": "Twenty donors' levels were 0.13 eV from measured ones on average, but the eight deeper than 0.1 eV were 0.3 off and the worst 1.2."}, "notes": ["Charges from +1 to −1 were calculated, in a supercell of 78 atoms whose images lie 9.6 Å apart. There, at one mean-value k-point, away from Γ, VASP relaxed eight defect structures with PBEsol, and then, with r²SCAN, the best at each charge that the defect held. A relaxation stops, often at its first step in the second functional, once it is predicted to gain under 4 meV more in the first or 8 meV in the second, and that gain is counted. One that runs out of steps may have up to 50 meV left. The size correction (after Kumagai and Oba) uses a static permittivity of 14.7 to 15.2 by axis.", "VASP then ran HSE06 on three of the defect's structures and on the perfect cell, with the atoms held. Those are the states that were stable in r²SCAN or might become so, and the hybrid hasn't tested any other charge. The valence-band top is the perfect cell's highest level, moved by r²SCAN's step from its k-point to the true top, and the gap of 2.0 eV is HSE06's by our DFT code. These values leave out spin–orbit coupling, which hardly changes the ground state's gap.", "Only the nearest neighbours are listed, so longer bonds may be left out.", "The remaining notes are on the crystal's structure and ground state.", "The measured crystal that matches it was made under high pressure, and may be only metastable at normal pressure."], "caution": "Some of these results are doubtful; see the notes after them.", "structure": {"cell": {"a": 4.53, "b": 4.51, "c": 3.147}, "sites": [["Pt", "2a", 0, 0, 0], ["O", "4g", 0.2621, 0.3578, 0]], "relaxed_in": "r²SCAN", "starting_structure": "a measured one from the Crystallography Open Database"}, "values": {"host_band_gap_eV": 2.04, "stable_charges": [1, 0], "further_charges_may_be_stable": true, "transition_levels": [{"charges": "+1/0", "above_valence_band_eV": 1.45, "below_conduction_band_eV": 0.59}]}, "ground_state": {"method": "r²SCAN", "program": "our DFT code", "energy_above_hull_meV_per_atom": 0, "magnetic_order": "none"}, "notes_on_the_results": {"notes": ["As the Fermi level rises through the gap, the defect's charge goes from +1 to 0. (+1/0) lies 1.45 eV above the valence-band top and 0.59 eV below the conduction-band bottom. No negative state was found to be stable in the gap (though the crossing (0/−1) lies only 0.02 eV inside the conduction band).", "Counting from the valence-band top, the study from r²SCAN's energies, in the same gap, has (+1/0) at 1.41 eV. Not all of that study's levels are settled.", "At a charge of +1, it has 3 Pt at 2.09 Å, where O had 3 Pt at 2.01 Å. At a charge of 0, with one unpaired electron and 55% of the atoms' spin on two Pt, it has 3 Pt at 2.06 to 2.12 Å, where O had 3 Pt at 2.01 Å.", "This method has missed carriers that trap themselves on low-spin Co in its oxides, so it may miss one on Pt here, and a level near a band edge may in truth be deeper. At a charge of −1 the extra electrons spread widely from each of the search's usual starting structures that settled in PBEsol, whose conduction band lies too low. So four distorted starting structures were relaxed again at a k-point where that band lies 0.13 eV higher. None gave a settled structure with those electrons localised in the gap. A DX centre isn't ruled out.", "The remaining notes are on the crystal's structure and ground state.", "In our tests on compounds of Rh, Ir, Pd, Pt or Au with oxygen or a halogen, so narrow a gap in r²SCAN was typically 45 to 65% narrower than HSE06's, which may itself be too wide."]}, "run_times": {"this_property": ["Our DFT code, r²SCAN single point (6 atoms, 175 k-points): 6 s on 4 vCPUs (AMD EPYC).", "Our DFT code, HSE06 single point with band energies (6 atoms, 250 k-points, bands at 10 k-points): 53 s on 16 vCPUs (AMD EPYC).", "Our DFT code, r²SCAN single point with band energies (6 atoms, 441 k-points, bands at 4 k-points): 6 s on 4 vCPUs (AMD EPYC).", "Our DFT code, r²SCAN DFPT Γ-point phonons, permittivity and Born charges with their ground state (6 atoms, 350 k-points, further k-points of its own for the field's response): 16 s on 16 vCPUs (AMD EPYC).", "pydefect, finite-size charge corrections, 10 runs: 2 to 3 s each on 4 vCPUs, summing to 23 s.", "Its runs, timed or not, include those on the perfect crystal, and the semilocal search for the defect's structures."]}}